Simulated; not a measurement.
{"formula": "Sr2Pt3AgZn4", "space_group": "P-4m2", "property": "plasma frequency and Fermi velocity", "method": {"name": "r²SCAN", "program": "The DFT code and BoltzTraP2 26.3.1", "known_error": "In our tests on 28 metals, its plasma frequencies missed the measured ones by 13% in the median and were mostly too high, most of all in the magnets Fe and FeSn, at 1.7 and 2.6 times the measured."}, "notes": ["BoltzTraP2 interpolated the bands from 115 irreducible k-points. The sums over the Fermi surface are at 300 K, without spin–orbit coupling. The plasma frequency is Drude's, unscreened. All electrons are taken to have one mean free path λ, which isn't calculated. Correlations that make electrons heavier are left out."], "values": {"plasma_frequency_eV": 4.17, "rms_fermi_velocity_1e5_m_per_s": 6.25, "resistivity_times_mean_free_path_1e-16_ohm_m2": 19.1, "lowest_plasma_frequency_eV": 3.32, "highest_plasma_frequency_eV": 4.53, "resistivity_times_mean_free_path_along_best_axis_1e-16_ohm_m2": 16.2, "resistivity_times_mean_free_path_along_worst_axis_1e-16_ohm_m2": 29.8}, "structure": {"cell": {"a": 4.351, "c": 10.504}, "sites": [["Sr", "2g", 0, 0.5, 0.2536], ["Pt", "1a", 0, 0, 0], ["Pt", "2g", 0, 0.5, 0.6293], ["Ag", "1b", 0.5, 0.5, 0], ["Zn", "1c", 0.5, 0.5, 0.5], ["Zn", "1d", 0, 0, 0.5], ["Zn", "2g", 0, 0.5, 0.8679]], "relaxed_in": "r²SCAN", "starting_structure": "a calculated one from the Alexandria database"}, "ground_state": {"method": "r²SCAN", "program": "dft", "energy_above_hull_meV_per_atom": 8, "magnetic_order": "none"}, "notes_on_the_results": {"notes": ["The plasma frequency is 4.53 eV in the ab plane and 3.32 along c, with a root mean square of 4.17. On their own k-mesh, these sums have 0.34 states per eV and atom at the Fermi level.", "The resistivity times λ is 16.2 × 10⁻¹⁶ Ω m² in the ab plane and 29.8 along c, with a harmonic mean of 19.1."]}, "run_times": {"this_property": ["r²SCAN single point with band energies (10 atoms, 256 k-points, bands at 50 k-points): 37 s on 4 vCPUs (AMD EPYC).", "r²SCAN single point with band energies, 2 runs (10 atoms, 256 k-points): 16 s (bands at 115 k-points) and 36 s (bands at 320 k-points) on 16 vCPUs (AMD EPYC).", "BoltzTraP2, band interpolation and Boltzmann transport, 2 runs (10 atoms, 9 bands): 7 s (50 irreducible k-points) and 8 s (115 irreducible k-points) on 4 vCPUs (AMD EPYC).", "Together these used 17 vCPU-minutes."]}}